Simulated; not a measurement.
{"material": "amorphous Zn₅₆Ga₂₉Zr₁₅ oxide", "nominal_atomic_percent": {"Ga": 12.64, "O": 56.43, "Zn": 24.4, "Zr": 6.54}, "how_its_cells_were_made": "The learned potential PET-MAD-S 1.6 cooled 6 melts of about 101 atoms (starting temperature 2900 to 3400 K) at 65 to 74 K/ps, with its pressure corrected to DFT's, to 45% of their starting temperature, and then to 300 K in a few ps. VASP, in r²SCAN+rVV10 without spin, then relaxed each glass's atoms and volume at 0 K. Springs kept the hot anions from pairing. So fast a quench leaves more disorder than a real glass has, and the composition may really crystallise or unmix.", "cell": "Number 3 of 6. One cell's values scatter about the glass's.", "atoms_in_the_cell": {"Ga": 12, "O": 57, "Zn": 25, "Zr": 7}, "structure": {"method": "A learned potential's quench, last relaxed in r²SCAN+rVV10 by our DFT code.", "cubic_cell_side_angstrom": 10.649, "positions_angstrom": {"Ga": [[7.71, 8.76, 10.36], [4.65, 1.65, 3.24], [9.1, 7.47, 7.89], [1.08, 0.55, 3.57], [6.61, 10.65, 5.09], [2.5, 3.25, 4.97], [5.7, 0.48, 0.45], [4.19, 5.13, 3.42], [3.15, 10.02, 1.59], [8.21, 2.33, 9.92], [1.1, 6.91, 8.92], [9.82, 3.36, 4.44]], "O": [[9.45, 5.71, 7.08], [8.91, 1.27, 8.48], [8.88, 5.43, 1.34], [1.95, 5.96, 7.46], [3.63, 5.52, 1.69], [0.76, 0.36, 9.86], [1.34, 10.59, 1.83], [2.53, 5.04, 4.43], [8.07, 10.46, 6.23], [9.01, 1.65, 0.79], [8.79, 7.55, 3.64], [2.9, 9.38, 5.6], [4.48, 6.72, 4.48], [10.02, 5.12, 3.95], [8.81, 3.2, 6.05], [7.24, 7.01, 10.07], [6.59, 1.23, 9.7], [0.27, 9.74, 4.39], [6.01, 4.65, 2.94], [1.3, 2.87, 8.42], [3.08, 0.43, 7.97], [7.04, 5.29, 5.17], [7.37, 7.2, 7.17], [1.56, 8.25, 10.14], [3.56, 8.3, 2.02], [3.84, 0.37, 0.19], [0.2, 0.71, 6.74], [2.27, 1.42, 4.61], [4.28, 7.01, 10.19], [8.2, 3.39, 3.33], [0.69, 3.5, 5.73], [5.56, 0.15, 6.74], [4.52, 7.65, 7.05], [9.89, 6.67, 9.48], [9.15, 8.79, 1.03], [8.68, 9.26, 8.81], [9.34, 3.73, 9.15], [10.22, 1.67, 3.67], [3.78, 3.24, 9.54], [5.87, 1.76, 1.79], [7.02, 3.78, 10.39], [6.63, 9.64, 1.02], [6.13, 9.25, 9.02], [3.8, 3.21, 3.47], [6.64, 7.1, 2.3], [1.09, 7.08, 5.0], [6.11, 8.96, 4.42], [7.89, 0.07, 3.59], [5.98, 5.27, 8.2], [0.17, 8.33, 7.59], [3.56, 3.24, 6.5], [1.58, 2.78, 0.5], [1.64, 5.46, 10.16], [0.82, 7.09, 2.04], [4.05, 10.62, 3.08], [6.62, 2.89, 7.42], [5.84, 1.71, 4.7]], "Zn": [[2.74, 4.24, 7.96], [0.41, 4.03, 10.0], [1.14, 5.74, 3.35], [1.12, 8.73, 5.98], [0.01, 8.03, 3.56], [5.05, 2.08, 6.6], [4.12, 9.53, 7.19], [5.07, 7.04, 1.27], [0.37, 5.56, 6.01], [10.41, 10.2, 8.35], [5.6, 3.5, 8.99], [6.26, 3.62, 1.42], [0.3, 9.39, 0.37], [0.22, 1.49, 0.84], [8.31, 1.61, 2.54], [6.06, 7.27, 5.62], [6.64, 3.45, 4.5], [4.05, 8.72, 4.0], [10.01, 6.91, 0.8], [2.48, 7.06, 0.78], [8.25, 5.35, 10.14], [2.17, 0.55, 6.3], [9.52, 0.24, 5.12], [2.98, 4.26, 0.43], [3.03, 6.68, 5.87]], "Zr": [[7.53, 8.84, 2.76], [8.04, 5.63, 3.1], [7.2, 0.04, 8.06], [2.51, 1.48, 9.54], [7.61, 4.83, 6.99], [10.21, 2.54, 7.41], [5.59, 7.19, 8.75]]}}, "density": {"method": "The volume that VASP's r²SCAN+rVV10 gave after the learned potential's quench.", "known_error": "It was 4% from the measured density (root mean square) in 45 oxide glasses and dense films.", "g_per_cm3": 5.53}, "thermal_conductivity": {"method": "Calculated by the harmonic theory of Allen and Feldman, in r²SCAN+rVV10 without spin, by our plane-wave PAW DFT code. That relaxed the cell's atoms again at its volume, to 0.003 eV/Å, and found its force constants by perturbation theory, at 500 eV and Γ. They were interpolated to 4×4×4 wavevectors, with the long-ranged forces of the Born charges. A mode's diffusivity sums its couplings to the others by the heat flux, and we gave that sum's delta function a Gaussian's standard deviation of 0.98 meV, which is four spacings of the lower half of the modes. The modes have Bose–Einstein statistics, and the structure is frozen at every temperature. Anharmonicity, the long free paths of sound waves, any electrons' heat and a film's interfaces are left out.", "known_error": "It usually reads low, and it failed its check on films. For about 55 bulk oxide glasses at room temperature, it gave a median 0.8 of the measured value, and 0.65 to 1.1 for eight in ten. About a quarter of those were measured as diffusivities, which we multiplied by our own heat capacities. For 19 oxide and nitride films the median was 0.8 too, but that range was 0.5 to 1.6, and it predicted the changes between one laboratory's films no better than assuming none. In–Zn and In–Ga–Zn oxides read 0.45 to 0.75, and no oxide of Hf or Zr could be checked. Other temperatures are nearly unchecked, and the cold values can be much lower still, as Si₃N₄'s was at 100 K.", "at_300_k_w_per_m_k": 0.901, "along_x_y_and_z_at_300_k_w_per_m_k": [0.84, 0.951, 0.91], "by_temperature_w_per_m_k": {"100 K": 0.494, "150 K": 0.66, "200 K": 0.771, "250 K": 0.848, "300 K": 0.901, "400 K": 0.965, "500 K": 1.0, "600 K": 1.02}}, "dielectric_response": {"method": "Perturbation theory in r²SCAN+rVV10 by our DFT code, on a shifted 2×2×2 mesh, with the ions' part from the harmonic modes at Γ. One soft mode can dominate that part in a cell.", "known_error": "These weren't themselves checked against measurements. In 356 oxide cells both constants were a median 2% above those of a method in VASP, whose static constant erred by about 25% against measured oxides. That one was 1.6 to 1.8 times too high for five of nine films with much La or Zr, and only 0.4 to 0.6 of the four highest measured constants, those of Nb₂O₅, SrTa₂O₆, LaLuO₃ and a bismuth borate.", "electronic_dielectric_constant": 4.09, "static_dielectric_constant": 14.9, "mean_born_charges_e": {"Ga": 2.97, "O": -2.17, "Zn": 2.17, "Zr": 4.87}}, "run_times": ["r²SCAN+rVV10 relaxation, perturbation theory with a field and Allen–Feldman sums in our DFT code (101 atoms): 682 s on 16 vCPUs (AMD EPYC)."]}